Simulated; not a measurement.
{"what": "Modifying a surface, as before an etch: added F, on bare Cu(100)", "coverage": "8 F atoms in the cell, which is 7.9 per nm², or 1/2 for each (1×1) cell of the unreconstructed face", "series": "The coverage changes, through 1, 4, 8, 12, 16 and 24 in the cell.", "method": "Plane-wave PAW DFT in our DFT code, with a smooth cutoff centred on 570 eV, a Γ-centred 3×3 mesh, a dipole correction, and Gaussian smearing of 0.2 eV, extrapolated to zero. Slabs and gases were relaxed in r²SCAN+rVV10. RPBE and rev-vdW-DF2 are single points on the r²SCAN+rVV10 structures and lattice, and of those only rev-vdW-DF2 has dispersion. The cell keeps the untreated lattice, so a modified layer can be strained. Energies have no zero-point, thermal or spin–orbit terms, and none is a barrier. Each slab's energy had a search for lower electronic states, spin-polarised ones included. Each gas is the lowest of a few shapes, in each functional's own lowest spin, which needn't be the measured ground state.", "starting_surface": "Cu₈₀, over 101.4 Å². The slab was cut from the bulk crystal, with 5 atomic layers. The lowest 2 are held at the bulk's places.", "search": "Basin hopping with short anneals, on the learned potentials PET-MAD-XS and PET-MAD-S (1.6), which have no spin, tried 16,693 structures, with the added atoms on the surface, in its bonds and beneath it. The lowest structures with other added elements were also tried here, first on a learned potential. The surface's own atoms could move, but none was added or lost. A structure didn't count if a molecule had come off, if two like added atoms had bonded, if one lay among the held atoms, or if it stood over 6 Å above the starting top. DFT calculated 17 of them and relaxed 14, with PET-MAD-S choosing the optimiser's steps. DFT ranked them without spin, apart from the few that had a search for lower states, and then tried 1 of the others again with spin. The lowest in this cell needn't be the real surface's form, nor one that it can reach.", "known_errors": "This kind's check against measurements passed for structures, and missed for energies and levels. In r²SCAN+rVV10, 25 bond lengths of adatoms on metals, Si and Ge were off by a mean 1.3% (0.03 Å), and the commonest site was right in all 30 layers, though for I on Ni(100) the lowest structure was a rebuilt one, and not the measured overlayer. It overbound H, O, Cl and I on metals by a mean 12% of the bond to the free atom (0.41 eV in 14 cases, against a mark of 8%), and by 28% in the four with a halogen. On those 14, rev-vdW-DF2 erred by 12% and RPBE by 5%. They take the lowest calculated coverage, which can be below the measured one. In r²SCAN+rVV10, eight changes of a work function, ionisation energy or electron affinity were off by a mean 38% (0.51 eV, against a mark of 25%), and 11 of 12 measured signs were right. The largest error was 87% (2.6 eV), for O on diamond, where the search found a rebuilt layer that the real surface needn't have. Against nine measured enthalpies of reactions among main-group gases, the bare electronic energies were off by a mean 2% (0.16 eV) in r²SCAN+rVV10, 8% in RPBE, 5% in rev-vdW-DF2 and 2% in HSE06. Against four of tungsten's fluorides, which also lack spin–orbit coupling, r²SCAN+rVV10 overbound by a mean 7% (0.9 eV). Removal energies haven't been checked against measurements, and aren't etch rates. They can jump by several eV between coverages, with how well the hole heals. Of about 1,600 whose remaining atoms another calculation also reached, a fifth were over 10% lower with the rest in its lowest known form. RPBE's removal energies can be far below the others'. In one test each on Si, TiN and HfO₂, relaxing the slabs in RPBE at its own volume raised them by 1, 5 and 19% (up to 0.65 eV), which closed under a fifth of that difference. A second search, twice as hard and from another seed, ended over 0.05 eV a cell above or below the first in 3 of 78 plain overlayers, and in 33 of 76 rebuilt layers. Those 33 differed by a median 3% of the mean reaction energy (0.04 eV), and four by over 10%. On the same structures and one k-point, VASP differed from our DFT code by a mean 0.7% in both 173 reaction energies (0.01 eV) and 100 removal energies (0.03 eV).", "lowest_structure_in_r²SCAN+rVV10": "The added atoms lie on the surface, and break none of its back bonds.", "reaction_energies_eV (negative is downhill)": [{"reaction": "1/2 F₂(g) → F(surface)", "mean_from_the_starting_surface": {"r²SCAN+rVV10": -3.26, "RPBE": -2.57, "rev-vdW-DF2": -2.9}, "methods_on_its_sign": "they agree", "mean_from_4_to_8_in_the_cell": {"r²SCAN+rVV10": -3.21, "RPBE": -2.49, "rev-vdW-DF2": -2.85}}, {"reaction": "F(g) → F(surface)", "mean_from_the_starting_surface": {"r²SCAN+rVV10": -4.12, "RPBE": -3.55, "rev-vdW-DF2": -4.08}, "methods_on_its_sign": "they agree"}, {"reaction": "HF(g) → F(surface) + 1/2 H₂(g)", "mean_from_the_starting_surface": {"r²SCAN+rVV10": -0.45, "RPBE": 0.13, "rev-vdW-DF2": -0.19}, "methods_on_its_sign": "they disagree, though the two with dispersion agree"}], "taking_off_an_atom": {"about": "The energy to take one atom of the surface into the gas, alone or with ligands from within 5 Å. PET-MAD-S ranked up to 12 unlike atoms that have enough within that reach, mostly with only their own and the nearest others, and DFT relaxed what the easiest of those left behind. That had no further search, so each value is an upper bound on its reaction's energy in this cell. A lone atom was taken from a modified site. Bonds and moves are net changes, since a like atom can drop into the hole. Only these products were tried.", "from_this_surface": [{"leaves_as": "Cu(g)", "its_unpaired_electrons_in_r²SCAN+rVV10": 1, "energy_eV": {"r²SCAN+rVV10": 4.27, "RPBE": 3.01, "rev-vdW-DF2": 3.71}, "methods_on_the_sign": "they agree", "bonds_cut": {"Cu–Cu": 8, "Cu–F": 1}, "net_bonds_gained_by_the_rest": {"Cu–F": 9}, "atoms_tried": 6, "largest_move_of_the_rest_Å": 1.38}, {"leaves_as": "CuF(g)", "its_unpaired_electrons_in_r²SCAN+rVV10": 0, "energy_eV": {"r²SCAN+rVV10": 3.89, "RPBE": 2.13, "rev-vdW-DF2": 3.12}, "methods_on_the_sign": "they agree", "bonds_cut": {"Cu–F": 1, "Cu–Cu": 8}, "net_bonds_gained_by_the_rest": {"Cu–F": 4}, "its_ligands": "It had 1 of its 1 ligand already.", "atoms_tried": 7, "largest_move_of_the_rest_Å": 1.37}, {"leaves_as": "CuF₂(g)", "its_unpaired_electrons_in_r²SCAN+rVV10": 1, "energy_eV": {"r²SCAN+rVV10": 4.07, "RPBE": 2.05, "rev-vdW-DF2": 3.34}, "methods_on_the_sign": "they agree", "bonds_cut": {"Cu–Cu": 8, "Cu–F": 3}, "net_bonds_gained_by_the_rest": {"Cu–F": 1}, "its_ligands": "It had 1 of its 2 ligands, and took 1 from other atoms.", "atoms_tried": 7, "largest_move_of_the_rest_Å": 1.34}], "from_the_starting_surface": [{"leaves_as": "Cu(g)", "its_unpaired_electrons_in_r²SCAN+rVV10": 1, "energy_eV": {"r²SCAN+rVV10": 4.73, "RPBE": 3.5, "rev-vdW-DF2": 4.13}, "methods_on_the_sign": "they agree", "bonds_cut": {"Cu–Cu": 8}, "atoms_tried": 1, "largest_move_of_the_rest_Å": 0.03}]}, "the_modified_layer": {"about": "All in r²SCAN+rVV10, as means over each group. For the surface's own atoms, two numbers are the values before and after the modification. Bonds are judged by distance. A back bond joins two of the starting surface's atoms, other than H and terminal groups, and counts as broken once it's 25% longer or another atom has gone into it. ICOHP (more negative for a stronger covalent bond, and not a bond energy) and the bond order ICOBI come from our DFT code's own, still provisional projection, and compare only between bonds of the same elements. Bader's charges are left out where their basins are in doubt. Löwdin's depend on the projection, and show only trends.", "added_atoms": [{"atoms": "8 F, bonded to 2 Cu", "height_over_those_Å": 1.37, "Bader_charge_e": -0.68, "Löwdin_charge_e": -0.64, "F–Cu": {"length_Å": 1.913, "ICOHP_eV": -1.69, "ICOBI": 0.18}}], "lowest_and_highest_added_atom_over_the_starting_top_Å": [1.36, 1.42], "mean_distance_to_the_nearest_like_added_atom_Å": {"F": 3.04}, "the_surface's_atoms": [{"atoms": "16 Cu, bonded to 1 F of the added atoms", "rise_Å": 0.03, "Bader_charge_e": [-0.02, 0.32], "change_of_Löwdin_charge_e": 0.29, "back_bonds_an_atom": {"before": 8.0, "kept": 8.0}, "kept_back_bonds": {"to": "Cu", "length_Å": [2.499, 2.513], "ICOHP_eV": [-0.91, -0.79], "ICOBI": [0.129, 0.116]}}], "broken_back_bonds_in_the_cell": 0}, "levels_eV": {"work_function_before_and_after": {"r²SCAN+rVV10": [4.59, 6.81], "RPBE": [4.34, 6.45], "rev-vdW-DF2": [4.76, 6.88]}, "its_change": {"r²SCAN+rVV10": 2.21, "RPBE": 2.11, "rev-vdW-DF2": 2.12}}, "other_structures": {"others_that_r²SCAN+rVV10_relaxed_to_within_0.01_to_0.2_eV_a_cell": 7, "some_with_other_sites_or_bonds (which needn't be the next lowest)": [{"r²SCAN+rVV10_energy_above_this_one_eV_a_cell": 0.0, "added_atoms": "8 F bonded to 4 Cu. Broken bonds of the surface's own: 0."}, {"r²SCAN+rVV10_energy_above_this_one_eV_a_cell": 0.02, "added_atoms": "4 F bonded to 3 Cu; 2 F bonded to 2 Cu; 2 F bonded to 4 Cu. Broken bonds of the surface's own: 0."}, {"r²SCAN+rVV10_energy_above_this_one_eV_a_cell": 0.45, "added_atoms": "4 F bonded to 3 Cu; 4 F bonded to 4 Cu. Broken bonds of the surface's own: 8. New ones: 4."}]}, "structure": {"about": "Relaxed in r²SCAN+rVV10, in Cartesian Å, and without its 32 deepest atoms.", "cell": [[10.07, 0.0, 0.0], [0.0, 10.07, 0.0], [0.0, 0.0, 27.0]], "added": ["F 2.52 3.87 10.51", "F 10.06 8.93 10.51", "F 5.04 8.98 10.50", "F 7.55 3.98 10.50", "F 7.56 0.95 10.48", "F 5.03 5.94 10.47", "F 0.01 5.89 10.45", "F 2.52 0.84 10.45"], "others": ["Cu 1.30 8.81 9.12", "Cu 1.22 3.77 9.12", "Cu 3.73 8.80 9.12", "Cu 8.85 3.77 9.12", "Cu 3.82 3.77 9.12", "Cu 6.25 3.76 9.12", "Cu 8.77 8.80 9.12", "Cu 6.34 6.31 9.11", "Cu 6.34 8.80 9.11", "Cu 6.25 1.27 9.11", "Cu 8.77 6.31 9.11", "Cu 8.86 1.27 9.11", "Cu 3.82 1.28 9.11", "Cu 3.73 6.31 9.11", "Cu 1.21 1.28 9.11", "Cu 1.30 6.31 9.11", "Cu 10.07 2.52 7.38", "Cu 5.04 2.52 7.38", "Cu 2.52 7.56 7.38", "Cu 7.55 7.55 7.38", "Cu 7.55 2.52 7.34", "Cu 5.04 7.55 7.34", "Cu 2.52 2.52 7.34", "Cu 0.00 7.55 7.34", "Cu 0.00 0.01 7.34", "Cu 2.52 5.05 7.34", "Cu 5.04 0.01 7.34", "Cu 7.55 5.05 7.34", "Cu 7.55 10.05 7.34", "Cu 5.03 5.02 7.33", "Cu 0.00 5.02 7.33", "Cu 2.52 10.05 7.33", "Cu 6.30 1.26 5.56", "Cu 8.81 1.26 5.56", "Cu 3.78 6.30 5.56", "Cu 6.29 6.30 5.56", "Cu 1.26 1.26 5.56", "Cu 3.77 1.26 5.56", "Cu 8.81 6.30 5.56", "Cu 1.26 6.30 5.56", "Cu 6.29 8.81 5.56", "Cu 6.30 3.77 5.56", "Cu 3.78 8.81 5.56", "Cu 8.81 8.81 5.56", "Cu 8.81 3.77 5.56", "Cu 3.77 3.77 5.56", "Cu 1.26 8.81 5.56", "Cu 1.26 3.77 5.56"]}, "run_times": ["r²SCAN+rVV10 relaxation of the starting surface in our DFT code, with other functionals' single points (80 atoms): 1,246 s on 16 vCPUs (AMD EPYC).", "r²SCAN+rVV10 relaxations of a gas in our DFT code, with other functionals' single points, 7 runs (1 to 3 atoms): 29 to 1,851 s each on 8 vCPUs (AMD EPYC, Intel Xeon).", "relaxations with the treatment undone, on the learned potential PET-MAD-S (1.6): 28 s on 32 vCPUs (Intel Xeon).", "r²SCAN+rVV10 relaxations of the surfaces that products leave behind, in our DFT code, with other functionals' single points, 2 runs (79 to 87 atoms): 640 to 3,656 s each on 32 vCPUs (AMD EPYC).", "basin hopping on the learned potentials PET-MAD-XS and PET-MAD-S (1.6), 2 runs (88 atoms): 1,114 to 1,398 s each on 16 vCPUs (AMD EPYC).", "r²SCAN+rVV10 relaxations of a coverage's candidates in our DFT code, with other functionals' single points, 3 runs (88 atoms): 1,216 to 3,324 s each on 32 vCPUs (AMD EPYC, AMD EPYC 9755, Intel Xeon).", "relaxations with a learned potential, and not DFT (88 atoms): 3 s on one shared H100."]}